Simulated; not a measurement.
{"property": "formation energy and charge levels of a defect in a 2D semiconductor or insulator", "host": "monolayer MoS₂ (2H)", "formula": "MoS2", "defect": "an adatom of Cs", "symbol": "Cs_ad", "series": ["Adatoms on monolayer MoS₂, with what is put in changing", "Monolayers with Cs as an adatom, with the host changing"], "method": "Plane-wave PAW DFT in our DFT code, on a free-standing monolayer that repeats only in its plane, with no symmetry and no vibrations. r²SCAN+rVV10 made 61 rough relaxations in a cell of 48 sites at one k-point, from different sites, remade bonds, random moves and net spins, and from the lowest neutral shapes among 120 relaxations in the learned potential PET-MAD and in another. r²SCAN+rVV10 relaxed the lowest few at each charge in the main cell of 108 sites at Γ, and HSE06, which has no dispersion here, relaxed the lowest few of those, and each charge's shape at the next. r²SCAN+rVV10 also tried HSE06's lowest. rev-vdW-DF2 relaxed only r²SCAN+rVV10's lowest, or failing that HSE06's. Each of these three functionals has its own lattice, which is held. Forces were brought under 0.025 eV/Å. The charges from −2 to +2 were tried. The screened hybrid is a single point on HSE06's structure. It is r²SCAN with a share of exact exchange that follows the sheet's calculated screening, from 6% at short range to 100% at long range. Spin–orbit coupling is only in the values that name it, which are single points with any moment along the normal. Each listed charge's lowest state in the main cell was tested by our DFT code's search for lower electronic states. A charged cell is corrected to a lone defect by our own form of the dielectric-slab correction (after Komsa and others, Phys. Rev. X 4, 031044), with r²SCAN+rVV10's static polarisabilities and the far atoms' potentials.", "lab_check_and_known_error": "This kind missed its lab check for levels, sites and ionisation energies, and passed it for the type of doping. The levels were measured by tunnelling in Mo and W dichalcogenides on substrates, while these sheets are free, and are themselves uncertain by 0.1 to 0.35 eV. With spin–orbit shifts added, HSE06's one-electron levels missed 21 measured depths by 0.30 eV on average (14% of the gap, against a mark of 10%), mostly by being shallower, and ordered 87% of clearly different pairs rightly. Its charge transition levels missed 12 by 0.29 eV (15%), the screened hybrid's by 0.27 (14%), and both ordered only 55% rightly. HSE06 had the measured type of doping in 24 of 26 cases, and the site, shape or spin in 10 of 14, some of them measured on thicker crystals, and two hosts' ionisation energies missed by 3% on average. Before doubtful measurements were set aside those were 25 of 29, 10 of 15 and, for three hosts, 6%. No formation energy was checked against a measurement. In r²SCAN+rVV10, and mostly in Mo and W dichalcogenides, a cell about twice as large moved formation energies and levels by 0.02 eV on average (under 1% of the mean energy or gap), though a shallow carrier's can move by 0.2. In that functional VASP repeated 49 formation energies to 0.02 eV on average (0.7% of their mean size), and 99 levels to under 0.01 eV (0.3% of the gap). In 59 cases from across this kind, a search with three times the starts found an HSE06 state that was over 0.1 eV lower (4% of a typical gap) at 10 of 195 charges, by up to 0.85 eV, though at none in a Mo or W dichalcogenide.", "definitions": "A defect counts as named while its guests stay near their sites and no other atom leaves its own by most of a bond. Other defects of the same atoms, such as swaps, weren't searched in full. Charge transition levels are thermodynamic, between the lowest shapes and spins found at each charge, and include the weakly screened energy of charging a sheet in vacuum. Of the band gaps, only the screened hybrid's and G₀W₀'s have that energy too, so a level just beyond another method's edge (a negative depth) can be inside a free sheet's gap. The screened hybrid's depths can be a few tenths of an eV too large, as its gap is mostly wider than G₀W₀'s and lacks spin–orbit coupling. A substrate or a dielectric would narrow the gap, and make donors and acceptors shallower. A carrier spreads over the cell if its mean weight on the outer half of the atoms is over 60% of that on all. A charge that is only such a carrier isn't counted, and a method that doesn't hold a charge has no value for its levels. A defect that is positive at mid-gap acts as a donor, and one that is negative as an acceptor, while a neutral one may still be a deep trap. There two charges are given where a level lies within 0.1 eV, and a neutral defect's spread carrier counts as given up. The screening length is 2π times the in-plane polarisability. One-electron levels are Kohn–Sham eigenvalues above that method's valence band, aligned by the far atoms with no charge correction. They're among the ten bands on either side of the last filled one, less those that spread over the cell. Without spin or spin–orbit coupling each holds two electrons. HSE06's solid reservoirs have r²SCAN+rVV10's cells, which are scaled to its own minimum unless they hold layers, chains or molecules. In a limit that is rich in one of the host's elements, the monolayer sets the other's, and no further compound is considered. A method in which the monolayer is unstable against its elements has no such limits. Heights count from the bent sheet, and nearest atoms are in Å from the defect's middle, with z along the normal. Moments are Hirshfeld's. A small v is a vacancy.", "notes": ["At the charge +2 a relaxation of the main cell gave no result in r²SCAN+rVV10, so a state or a level may be missing.", "At the charge -1, r²SCAN+rVV10 didn't hold a further electron at the defect.", "At the charge -2, r²SCAN+rVV10 didn't hold a further electron at the defect."], "host_values": {"lattice_constants_Å": {"HSE06": [3.15], "r²SCAN+rVV10": [3.172], "rev-vdW-DF2": [3.17]}, "bonds_in_HSE06_Å": {"Mo–S": [2.39]}, "band_gap_eV": {"HSE06": 2.22, "screened hybrid": 2.75, "r²SCAN+rVV10": 1.77, "rev-vdW-DF2": 1.73, "r²SCAN+rVV10 with spin–orbit coupling": 1.73, "G₀W₀ from r²SCAN, on HSE06's structure": 2.49}, "valence_band_from_the_vacuum_eV": {"HSE06": -6.38, "screened hybrid": -6.66, "r²SCAN+rVV10": -6.16, "rev-vdW-DF2": -6.16, "r²SCAN+rVV10 with spin–orbit coupling": -6.12}, "static_screening_length_in_r²SCAN+rVV10_Å": 42.2, "formation_energy_eV_per_formula_unit": {"HSE06": -2.92, "r²SCAN+rVV10": -2.78, "rev-vdW-DF2": -2.68}}, "formation_energy_when_neutral_eV": {"caution": "Some of these results are doubtful; see the notes after them.", "from bcc Cs": {"HSE06": -1.16, "r²SCAN+rVV10": -1.54, "rev-vdW-DF2": -1.26}, "notes_on_the_results": {"caution": ["A carrier spreads over the cell, so this value depends on the cell's size. In r²SCAN+rVV10 it moves by +0.23 eV from Γ to the zone's boundary."]}}, "energy_released_as_the_free_neutral_atom_joins_the_sheet_eV": {"HSE06": 1.83, "r²SCAN+rVV10": 2.3, "rev-vdW-DF2": 1.96}, "charge_with_the_Fermi_level_at_mid_gap": {"HSE06": "+1", "screened hybrid": "+1", "r²SCAN+rVV10": "+1", "rev-vdW-DF2": "+1"}, "charges_stable_within_the_gap": {"HSE06": [1, 0], "screened hybrid": [1, 0]}, "charge_transition_levels": [{"transition": "(+1/0)", "caution": "Some of these results are doubtful; see the notes after them.", "from_the_vacuum_eV": {"HSE06": -4.59, "screened hybrid": -4.6, "r²SCAN+rVV10": -4.75, "rev-vdW-DF2": -4.78, "r²SCAN+rVV10 with spin–orbit coupling": -4.75}, "above_the_valence_band_eV": {"HSE06": 1.78, "screened hybrid": 2.06, "r²SCAN+rVV10": 1.41, "rev-vdW-DF2": 1.38, "r²SCAN+rVV10 with spin–orbit coupling": 1.37}, "below_the_conduction_band_eV": {"HSE06": 0.44, "screened hybrid": 0.69, "r²SCAN+rVV10": 0.36, "rev-vdW-DF2": 0.35, "r²SCAN+rVV10 with spin–orbit coupling": 0.36}, "notes_on_the_results": {"caution": ["A carrier spreads over the cell, so this is a shallow, band-like level whose depth is mostly set by the cell's size, above all in the screened hybrid. In r²SCAN+rVV10 it moves by +0.23 eV from Γ to the zone's boundary."]}}], "agreement_of_the_methods": "HSE06, r²SCAN+rVV10 and rev-vdW-DF2 agree on the sign of the formation energy from the elements, and span 0.38 eV, or 25% of the largest. HSE06, screened hybrid, r²SCAN+rVV10 and rev-vdW-DF2 agree on its charge at mid-gap. From the vacuum, the 4 functionals' (+1/0) levels span 0.19 eV, or 9% of HSE06's gap.", "states": [{"charge": 1, "method": "HSE06", "net_spin_μB": 0, "structure": "One Cs lies 3.11 Å beyond the sheet's outer plane of atoms, in line with a site of Mo along the normal, with 3 S at 3.61 Å and 1 Mo at 4.66 Å.", "Bader_charges_e": ["Cs +0.94"], "one_electron_levels_in_the_gap_eV": {"HSE06": [], "r²SCAN+rVV10 with spin–orbit coupling": []}, "charge_correction_eV": 1.25, "nearest_atoms": ["Cs 0.00 0.00 4.67", "S 1.58 -0.92 1.55", "S 0.00 1.83 1.55", "S -1.59 -0.92 1.55", "Mo 0.00 0.00 0.01"]}, {"charge": 0, "method": "HSE06", "net_spin_μB": 1, "structure": "One Cs lies 2.89 Å beyond the sheet's outer plane of atoms, in line with a site of Mo along the normal, with 3 S at 3.44 Å and 1 Mo at 4.44 Å.", "largest_moments_μB": ["Mo 0.14", "Mo 0.08", "Mo 0.08", "Mo 0.08", "Mo 0.08", "Mo 0.08", "Mo 0.08"], "Bader_charges_e": ["Cs +0.91"], "electrons_spread_over_the_cell": 1, "one_electron_levels_in_the_gap_eV": {"HSE06": [], "r²SCAN+rVV10 with spin–orbit coupling": []}, "nearest_atoms": ["Cs 0.00 0.00 4.45", "S 0.00 1.84 1.54", "S 1.59 -0.92 1.54", "S -1.59 -0.92 1.54", "Mo 0.00 0.00 0.01"]}], "run_times": ["r²SCAN+rVV10 single point in our DFT code (48 atoms): 16 s on 4 vCPUs (AMD EPYC).", "r²SCAN+rVV10 rough relaxations of the search, up to eight in turn, in our DFT code, 15 runs (49 atoms): 17 to 21,155 s each on 4 vCPUs (AMD EPYC, Intel Xeon).", "relaxations with a learned potential, and not DFT (49 atoms): 9 s on one shared H100.", "relaxations with the learned potential PET-MAD, and not DFT (49 atoms): 59 s on 16 vCPUs (Intel Xeon).", "r²SCAN+rVV10 single point in our DFT code, 4 runs (108 to 109 atoms): 25 to 84 s each on 16 vCPUs (AMD EPYC).", "r²SCAN+rVV10 relaxation in our DFT code, 6 runs (109 atoms): 78 to 666 s each on 16 vCPUs (AMD EPYC, Intel Xeon).", "HSE06 single point in our DFT code (108 atoms): 13 s on one H200.", "HSE06 relaxation in our DFT code, 4 runs (109 atoms): 86 to 782 s each on 16 vCPUs (AMD EPYC, Intel Xeon, Intel Xeon 6975P-C).", "HSE06 search for a lower electronic state in our DFT code, 2 runs (109 atoms): 52 to 92 s each on one H100.", "r²SCAN+rVV10 search for a lower electronic state in our DFT code, 2 runs (109 atoms): 225 to 930 s each on 16 vCPUs (AMD EPYC, Intel Xeon).", "screened hybrid single point in our DFT code (108 atoms): 22 s on one H200.", "screened hybrid single point with a search for a lower electronic state in our DFT code, 2 runs (109 atoms): 34 to 135 s each on one H100.", "rev-vdW-DF2 single point in our DFT code (108 atoms): 21 s on 16 vCPUs (AMD EPYC).", "rev-vdW-DF2 relaxation with a search for a lower electronic state in our DFT code, 2 runs (109 atoms): 29 to 133 s each on 16 vCPUs (AMD EPYC).", "r²SCAN+rVV10 spin–orbit single point in our DFT code (108 atoms): 10 s on one H200.", "r²SCAN+rVV10 spin–orbit single point with a search for a lower electronic state in our DFT code, 2 runs (109 atoms): 17 to 53 s each on one H100."]}